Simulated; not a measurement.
{"material": "amorphous Co₄₅B₃₄Fe₂₁", "nominal_atomic_percent": {"B": 34.0, "Co": 45.0, "Fe": 21.0}, "how_its_cells_were_made": "The learned potential PET-OMat-S 1.0 cooled 4 melts of about 100 atoms (starting temperature 2600 to 2800 K) at 71 to 77 K/ps, with its pressure corrected to DFT's, to 45% of their starting temperature, and then to 300 K in a few ps. VASP, in r²SCAN at one k-point, with collinear spin from a ferromagnetic start, then relaxed each glass's atoms and volume at 0 K. So fast a quench leaves more disorder than a real glass has, and the composition may really crystallise or unmix.", "cell": "Number 3 of 4. One cell's values scatter about the glass's.", "atoms_in_the_cell": {"B": 34, "Co": 44, "Fe": 21}, "structure": {"method": "A learned potential's quench, relaxed in r²SCAN by VASP.", "cubic_cell_side_angstrom": 9.675, "positions_angstrom": {"B": [[5.51, 4.35, 9.1], [1.16, 7.71, 8.28], [2.65, 7.06, 5.25], [1.26, 3.22, 5.57], [2.92, 3.78, 5.62], [1.38, 0.41, 5.28], [8.15, 3.16, 0.61], [4.01, 9.08, 0.88], [4.17, 1.16, 4.66], [7.16, 8.13, 6.44], [7.37, 4.65, 5.64], [9.59, 9.11, 5.81], [9.57, 6.05, 0.9], [8.08, 1.96, 4.6], [7.77, 6.61, 3.06], [8.13, 1.25, 7.71], [9.62, 2.79, 1.49], [3.67, 2.43, 1.25], [2.25, 6.61, 3.57], [4.76, 2.9, 0.04], [7.88, 8.62, 9.63], [5.94, 5.68, 0.44], [0.46, 1.35, 2.32], [2.19, 3.26, 4.0], [2.52, 1.04, 8.27], [1.33, 2.25, 7.72], [2.01, 6.11, 8.17], [0.83, 9.26, 2.5], [7.53, 0.16, 3.87], [6.42, 0.29, 2.58], [3.28, 6.15, 2.2], [3.54, 9.53, 7.4], [2.44, 4.75, 9.21], [5.3, 4.86, 4.52]], "Co": [[2.64, 1.79, 6.19], [3.51, 4.78, 3.65], [4.21, 7.23, 3.91], [6.09, 1.54, 4.15], [6.35, 3.78, 1.28], [0.1, 7.1, 2.63], [5.27, 7.36, 6.63], [1.45, 9.37, 7.07], [7.17, 2.71, 6.31], [1.8, 4.21, 7.38], [6.05, 4.84, 7.13], [8.84, 8.56, 7.79], [1.88, 2.88, 2.04], [0.56, 0.79, 8.95], [0.53, 4.26, 0.27], [2.49, 8.83, 9.21], [7.66, 4.82, 9.15], [6.97, 3.77, 3.93], [5.56, 1.66, 1.49], [6.3, 7.94, 2.86], [2.52, 8.14, 2.1], [2.47, 2.75, 9.35], [3.37, 9.13, 5.36], [1.52, 5.2, 4.98], [7.67, 6.87, 1.07], [4.32, 0.97, 9.16], [2.94, 7.51, 7.15], [4.68, 8.3, 8.64], [8.05, 1.04, 0.14], [1.92, 6.4, 0.53], [8.47, 4.72, 2.11], [4.08, 2.53, 3.17], [9.59, 6.15, 8.55], [9.46, 0.52, 4.03], [2.23, 1.02, 3.66], [4.81, 3.18, 5.4], [4.42, 9.63, 2.9], [3.84, 4.56, 0.97], [5.1, 1.04, 6.58], [4.65, 7.12, 1.09], [4.13, 5.87, 8.55], [6.09, 9.1, 0.78], [8.34, 7.99, 4.59], [1.24, 8.25, 4.4]], "Fe": [[6.72, 7.1, 8.58], [0.02, 3.11, 3.87], [9.23, 4.24, 6.47], [8.9, 5.52, 4.44], [0.27, 8.33, 0.48], [2.25, 0.69, 1.21], [1.23, 5.02, 2.51], [5.76, 8.93, 4.94], [6.54, 6.39, 4.85], [3.95, 5.53, 6.03], [0.63, 6.92, 6.34], [4.21, 3.3, 7.65], [7.67, 0.35, 5.93], [6.51, 2.46, 8.65], [9.67, 1.67, 6.27], [5.78, 5.59, 2.61], [7.91, 1.97, 2.42], [9.1, 2.89, 8.41], [8.33, 9.13, 2.06], [7.97, 6.3, 6.77], [6.57, 9.59, 8.08]]}}, "density": {"method": "The volume that VASP's r²SCAN gave after the learned potential's quench.", "known_error": "Against 31 measured amorphous metals it was 3% high on average, and its root-mean-square error in a change was 9%.", "g_per_cm3": 7.58}}